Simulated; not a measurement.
{"formula": "Hg3SiS2F6", "space_group": "P-3m1", "property": "quasiparticle band gap", "method": {"name": "G₀W₀ from r²SCAN with the DFT code's correction for the incomplete basis, without phonons or spin–orbit coupling, but for the values that name the coupling", "program": "The DFT code, with the basis correction from", "known_error": "In our tests on 12 compounds of Cd, G₀W₀ from r²SCAN with the basis correction and the self-energy's diagonal alone missed 12 measured band gaps by 0.1 eV on average (by 4% in the median) and by 0.3 at worst, and was too wide in 5 and too narrow in 7. Spin–orbit coupling was included in those tests. No compound of Hg was in those tests. No compound in those tests contains F, or has a measured gap over 2.58 eV, so the error may be larger here."}, "notes": ["The quasiparticles' weights and the gaps between the same states are interpolated between the mesh's points, where other states can leak into them, and so are only rough.", "For the gap with spin–orbit coupling, each band edge is moved as the coupling moves it in r²SCAN.", "Excitons absorb light below this gap: by some tens of meV in a covalent semiconductor, by up to several tenths of an eV in an oxide, and by 1 to 4 eV where molecular ions or separate groups, such as NO₂⁻ or VO₄³⁻, hold them."], "caution": "The crystal's structure or ground state is in some doubt; see the notes after the results.", "structure": {"cell": {"a": 7.291, "c": 4.421}, "sites": [["Hg", "3e", 0.5, 0, 0], ["Si", "1b", 0, 0, 0.5], ["S", "2d", "1/3", "2/3", 0.241], ["F", "6i", 0.1104, 0.8896, 0.282]], "relaxed_in": "r²SCAN+rVV10", "starting_structure": "a calculated one from the Materials Project"}, "values": {"band_gap_eV": 5.01, "gap_type": "indirect", "valence_top_at": "M", "conduction_bottom_at": "Γ", "least_direct_gap_eV": 5.45, "least_direct_gap_at": "Γ", "numerical_error_eV": 0.26, "quasiparticle_weight_at_valence_top": 0.78, "quasiparticle_weight_at_conduction_bottom": 0.81, "gap_between_the_same_states_in_r²SCAN_eV": 3.6, "gap_between_the_same_states_with_bare_exchange_eV": null, "band_gap_with_spin_orbit_eV": 5.02, "least_direct_gap_with_spin_orbit_eV": 5.46}, "ground_state": {"method": "r²SCAN+rVV10", "program": "dft", "energy_above_hull_meV_per_atom": 53, "band_gap_eV": 3.4, "band_gap_with_spin_orbit_eV": 3.38, "magnetic_order": "none"}, "notes_on_the_results": {"notes": ["G₀W₀ starts from r²SCAN without rVV10, whose gap on this structure is 3.44 eV.", "In r²SCAN+rVV10 the valence-band top lies elsewhere, at L. G₀W₀ puts the band there 0.53 eV below its own top.", "On 36 k-points, with the screening and the empty bands cut off at 100 eV, G₀W₀'s gap is an unconverged 5.03 eV between the final edge states. Extrapolating the mesh, from 16 and 36 points, changes that by −0.01 eV. The DFT code's own correction for the incomplete basis, taken from two further runs on that finer mesh, one without it and one with it and with the program's own choice of bands and screening cutoff, changes it by −0.01 eV. An edge lies between the mesh's points, where the correction is interpolated. The numerical error is about ±0.26 eV, mostly from the basis. The basis's share of that error isn't measured for this crystal, but is taken as 40% of the correction, and at least 0.25 eV.", "An edge lies at a k-point that only the coarser mesh has, so the gap with bare exchange isn't given.", "The compact d levels of Hg converge very slowly with the basis in GW, so where they form a band edge, the gap rests on the DFT code's correction for that basis, and may be off by a few tenths of an eV. Its accuracy isn't established for Hg, where the error may be larger.", "Spin–orbit coupling changes r²SCAN's gap by under 0.02 eV.", "As is usual, this G₀W₀ takes only the self-energy's diagonal, and linearises the quasiparticle equation. The weights Z are from the runs without the basis correction.", "The DFT code gives the quasiparticle levels and their correction for the basis, and our own scripts extrapolate them in k-points and interpolate them onto a denser mesh of k-points.", "The remaining notes are on the crystal's structure and ground state.", "The crystal lies 53 meV per atom above another structure of this formula, one from Alexandria in space group C2/m."]}, "run_times": {"this_property": ["G₀W₀@r²SCAN quasiparticle energies with their ground state (12 atoms, 16 k-points, 521 bands, 100 eV screening cutoff): 19 s on 4 vCPUs (Intel Xeon).", "G₀W₀@r²SCAN quasiparticle energies with their ground state (12 atoms, 36 k-points, 521 bands, 100 eV screening cutoff): 7 s on 16 vCPUs (AMD EPYC).", "r²SCAN+rVV10 single point with band energies (12 atoms, 60 k-points, bands at 7 k-points): 6 s on 4 vCPUs (Intel Xeon).", "G₀W₀@r²SCAN quasiparticle energies without the basis correction, with their ground state (12 atoms, 36 k-points, 521 bands, 100 eV screening cutoff): 72 s on 4 vCPUs (Intel Xeon).", "G₀W₀@r²SCAN quasiparticle energies with the basis correction, with their ground state (12 atoms, 36 k-points, 335 bands, 100 eV screening cutoff): 65 s on 4 vCPUs (Intel Xeon).", "r²SCAN single point, 2 runs (12 atoms): 7 s (60 k-points) and 8 s (243 k-points) on 4 vCPUs (AMD EPYC).", "r²SCAN single point with band energies, 2 runs (12 atoms, 60 k-points): 7 s (bands at 14 k-points) and 11 s (bands at 45 k-points) on 4 vCPUs (AMD EPYC).", "r²SCAN+SOC single point with band energies (12 atoms, 60 k-points, with a search for the band edges over many further k-points): 25 s on 16 vCPUs (Intel Xeon).", "r²SCAN single point with band energies (12 atoms, 60 k-points, bands at 1 k-point): 7 s on 4 vCPUs (Intel Xeon).", "Together these used 22 vCPU-minutes."]}}